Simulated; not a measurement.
{"formula": "La2Pt2Cu", "space_group": "Immm", "property": "optical response and colour of a metal", "method": {"name": "r²SCAN", "program": "dft", "known_error": "In our tests on 21 metals, its reflectance near 633 nm missed the measured one by 4 percentage points in the median, but by 19 to 28 in copper, TiN and AuAl₂, and in an earlier test by 38 in VN."}, "notes": ["The spectrum is that of independent particles, without local fields or spin–orbit coupling. The free electrons' damping isn't calculated, but taken as 0.1 eV. The transitions between bands are smeared by 0.1 eV, and their lifetimes, which would smooth peaks and dips, are left out.", "A reflectance is a flat surface's at normal incidence, and the colour is that of its mirror reflection in daylight. They and ε are means over polarisations. The film is free-standing and has that mean ε, and the sunlight is AM1.5G. The sphere is far smaller than the wavelength, and a value for a range is a mean over photon energy. The dip is the lowest clear local minimum from 390 to 750 nm, and its place is only rough.", "r²SCAN puts the filled d bands of Cu too high, so any transitions from them begin too low, in a true metal by some tenths of an eV. r²SCAN misplaces the f levels of La, so the transitions from or to them are unreliable.", "The lowest plasmon is taken as the first energy at which ε₁ rises through zero with an ε₂ under 2, or under 5 if that zero is sharp. The strongest peak of energy loss can lie far higher. Over 8 eV ε₁ often grazes zero, so the plasmon can be many eV wide, and another zero could have counted. Its energy hasn't been tested against measurement."], "structure": {"cell": {"a": 4.527, "b": 5.699, "c": 8.623}, "sites": [["La", "4i", 0, 0, 0.3084], ["Pt", "4g", 0, 0.2486, 0], ["Cu", "2b", 0, 0.5, 0.5]], "relaxed_in": "r²SCAN", "starting_structure": "a calculated one from the Alexandria database"}, "values": {"unscreened_plasma_energy_of_free_electrons_eV": 3.78, "least_unscreened_plasma_energy_over_polarisations_eV": 3.27, "polarisation_of_plasmon_and_onset": "along a", "lowest_plasmon_eV": 11.83, "interband_onset_eV": null, "reflectance_percent": {"450 nm": 44, "550 nm": 46, "633 nm": 50, "650 nm": 51}, "permittivity_at_633_nm": {"ε1": 0.08, "ε2": 17}, "dip_in_reflectance": {"wavelength_nm": 480, "reflectance_percent": 43}, "interband_ε2": {"0.5 eV": 43, "0.75 eV": 34, "1 eV": 32, "1.25 eV": 23, "1.5 eV": 21, "2 eV": 16, "3 eV": 12, "5 eV": 9.6}, "colour_CIELAB": {"L*": 74, "a*": 3, "b*": 4, "C*": 4}, "sunlight_absorbed_by_an_opaque_piece_percent": 46, "daylight_through_a_10_nm_film_percent": 30, "width_of_hyperbolic_range_eV": 0.0, "absorption_of_a_small_sphere_in_water_um2_per_um3": {"400 to 700 nm": 16, "700 to 1350 nm": 6.3}, "mean_interband_ε2_from_800_to_2500_nm": 30}, "ground_state": {"method": "r²SCAN", "program": "dft", "energy_above_hull_meV_per_atom": 99, "magnetic_order": "none"}, "notes_on_the_results": {"notes": ["The free electrons' plasma energy is 3.78 eV (4.5 along a, 3.4 along b and 3.3 along c). The plasmon is given for light polarised along a, where the crystal conducts best. That polarisation's ε₁ first rises through zero at 2.41 eV, but with an ε₂ of 12 that is too damped to count as a plasmon. The lowest zero that is sharp, or has little loss, is the plasmon at 11.83 eV.", "For light polarised along a, the ε₂ of the transitions between bands is already over 1 at 0.3 eV, the lowest energy that is looked at, so no onset is given. A clear window, in which it stays under 1 just above the plasmon, is looked for only where the plasmon lies under 5 eV.", "At 633 nm, by axis, ε is −2.2 + 15i along a, 1.7 + 22i along b and 0.77 + 13i along c. Depending on the polarisation, it reflects 52% along a, 54% along b and 45% along c, a contrast of 9 points.", "The absorption of a small sphere of it in water has no strong, clear peak between 0.5 and 5 eV, but rises to 58 μm² per μm³ by 5 eV. The sphere's plasmon needs ε₁ near −3.5 and a small ε₂.", "From 1.16 eV to 4.82 eV, ε₁ is negative for one polarisation and positive for another, and that is the widest of several such stretches. But to count as hyperbolic it has to be larger in size than ε₂ in both, and no such range is 0.05 eV wide. Within that stretch it comes nearest at 3.68 eV, where ε is −0.02 + 8.1i along a, −5.3 + 9.4i along b and 8.8 + 12i along c."]}, "run_times": {"this_property": ["r²SCAN single point with independent-particle optics (5 atoms, 576 k-points, 288-point k-mesh for the optics, 105 bands, k·p interpolation between the k-points): 41 s on 4 vCPUs (AMD EPYC)."]}}